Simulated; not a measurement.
{"formula": "C3H12Li2N6O7S", "space_group": "C2/c", "property": "surface energy and band edges", "of": {"face": "(1 1 -1)", "termination": "H3O, with Li at 0.13 Å beneath it as cut"}, "method": {"name": "r²SCAN+rVV10 on a slab, with HSE06 for the band edges that are marked so", "program": "dft", "known_error": "In our tests on ten faces, ionisation energies were on average 0.4 eV off in HSE06 and 0.8 in r²SCAN, and up to 1.1 and 1.7 too low (MgO), and seven faces' affinities 0.3 and 0.4 eV off on average, and up to 0.9 and 1.2; the surface energy is untested."}, "notes": ["The band edges are the crystal's own, and leave out the face's states in the gap.", "Layers, chains or molecules can stay where the learned potential left them, with forces under the limit, so the outer atoms' moves are unsure.", "The cut breaks 4.3 Li–O (1.94 to 1.95 Å) bonds per nm², besides 6.4 H···O (2.03 Å) hydrogen bonds, for the two new faces together.", "The slab is bare and stoichiometric. A learned potential (PET-OMat) chose its cut and starting positions, from which r²SCAN+rVV10 relaxed it, with its middle held. A reconstruction may have been missed.", "The remaining notes are on the crystal's structure and ground state.", "The gap in r²SCAN+rVV10 is typically 20 to 30% too narrow, by our tests."], "caution": "Some of these results are doubtful; see the notes after them.", "structure": {"cell": {"a": 17.01, "b": 9.178, "c": 7.678, "beta": 112.79}, "sites": [["Li", "8f", 0.0707, 0.1923, 0.1695], ["C", "4e", 0, 0.4586, 0.25], ["C", "8f", 0.2455, 0.3312, 0.2362], ["O", "4e", 0, 0.3219, 0.25], ["O", "8f", 0.0042, 0.1755, 0.9093], ["O", "8f", 0.0771, 0.0121, 0.3059], ["O", "8f", 0.176, 0.2907, 0.243], ["N", "8f", 0.0639, 0.4646, 0.7306], ["N", "8f", 0.1796, 0.209, 0.6285], ["N", "8f", 0.247, 0.4159, 0.0949], ["H", "8f", 0.0522, 0.3593, 0.6865], ["H", "8f", 0.1043, 0.4753, 0.1912], ["H", "8f", 0.1248, 0.1588, 0.617], ["H", "8f", 0.1816, 0.2478, 0.5066], ["H", "8f", 0.1915, 0.433, 0.9839], ["H", "8f", 0.1967, 0.0496, 0.9073], ["S", "4e", 0, 0.9194, 0.25]], "relaxed_in": "r²SCAN+rVV10", "starting_structure": "a calculated one from the Materials Project", "slab": {"atoms": 186, "thickness_A": 17.6, "surface_cell": {"a": 9.66, "b": 10.09, "gamma": 105.5}}}, "values": {"surface_energy_J_per_m2": 0.3, "ionisation_energy_eV": 6.53, "electron_affinity_eV": 0.58, "ionisation_energy_hse06_eV": 7.24, "electron_affinity_hse06_eV": 0.13, "gap_at_face_eV": 5.83, "empty_surface_states_below_conduction_bottom_eV": 0.12, "tensile_surface_stress_averaged_over_directions_N_per_m": -0.1, "outer_atoms_move_out_from_slab_middle_A": {"H": {"least": -0.13, "greatest": 0.11}, "O": -0.04}}, "ground_state": {"method": "r²SCAN+rVV10", "program": "dft", "energy_above_hull_meV_per_atom": 2, "magnetic_order": "none"}, "notes_on_the_results": {"notes": ["The lowest of the face's empty states lies only 0.70 eV under the vacuum level, and so may reach well outside the face."]}, "run_times": {"this_property": ["The learned potential PET-OMat, first guess at the structure, which DFT may not use (62 atoms): 18 s on 4 vCPUs (AMD EPYC).", "The learned potential PET-OMat, screening and relaxations of candidate slabs, 4 runs: from 6.5 min (at most 128 atoms, 1 face) to 31 min (at most 200 atoms, 7 faces) on 16 vCPUs, summing to 58 min.", "r²SCAN+rVV10 relaxation in a fixed cell, 6 runs (cell with vacuum): from 36 s (124 atoms, 6 k-points, 9 steps) to 3.9 min (124 atoms, 4 k-points, 17 steps) on 16 vCPUs, summing to 10 min.", "r²SCAN+rVV10 single point, 13 runs: from 7 s (62 atoms, 30 k-points) to 78 s (186 atoms, 6 k-points, cell with vacuum) on 16 vCPUs, summing to 8.0 min.", "r²SCAN+rVV10 single point with band energies, 5 runs: from 5 s (62 atoms, 16 k-points, bands at 1 k-point) to 2.0 min (186 atoms, 6 k-points, bands at 14 k-points, cell with vacuum) on 16 vCPUs, summing to 4.8 min.", "HSE06 single point, 4 runs: from 22 s (62 atoms, 12 k-points) to 2.1 min (124 atoms, 4 k-points, cell with vacuum) on 16 vCPUs (Intel Xeon), summing to 6.4 min.", "Together these used 23 vCPU-hours.", "These runs were for 3 cuts of its faces together."]}}